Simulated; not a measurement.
{"material": "PtPb₄ on AlGaN₂(10-10)", "family": "contacts to nitride semiconductors", "design": {"semiconductor": "AlGaN2", "face": "(10-10)", "contact": "PtPb4"}, "name": "PtPb₄ on AlGaN₂(10-10)", "semiconductor": "AlGaN2", "semiconductor_face": "(10-10)", "contact": "PtPb4", "contact_structure": "relaxed from COD 1539051", "contact_space_group": "P4/nbm", "spin": "none, so any magnetic order is left out", "terminating_element": null, "segregated_element": null, "method": "Periodic cells of alternating semiconductor and contact, each with two interfaces and its own orientation of the contact, which takes the strain. The learned potential PET-MAD chose each cell's endings and arrangement. Our DFT code then relaxed all but the semiconductor's middle in r²SCAN (PAW, 480 eV). A barrier joins r²SCAN's Fermi level to the bulk's HSE06 band edges through the electrostatic potential in that middle, with spin–orbit coupling in the valence edge. It is the named face's, and the interface energy is the mean of that face's and the opposite one's. The interface energy is against the bulk semiconductor and the strained contact, whose strain energy is the learned potential's, at the chemical potentials given, which are in the middle of any range that is left free, and against the pure element for any added atoms. That with no reservoir has each cell at the potentials that favour it least, of those that the two crystals allow with the difference between the two mixed elements held as given. A relaxation has settled once its forces are under 0.12 eV/Å and the next step promises under 0.03 eV, or once they are under 0.35 eV/Å and two steps have gained under 0.03 eV.", "check_against_measurements": {"summary": "This method failed its comparison with measurements on such contacts. Against published electron barriers of 13 contacts on GaN and AlN, it was 1.16 eV off (root mean square), though studies of n-type and p-type layers differ by more than that among themselves. Within one study, the difference between two contacts was 1.00 eV off, which is worse than the 0.42 eV of predicting none. AlGaN₂, BN, most compounds and interface energies are unchecked. That comparison came before the search was made to favour stoichiometric faces, and a rerun of most of its cases was still worse than predicting none. The calculated gaps of GaN and AlN are 3.15 and 5.61 eV, against a measured 3.43 (Liu et al., MRS Proceedings) and 6.02 (Physical Review B 82, 075208, 2010). So these values are this method's, and aren't known to be a real contact's.", "properties": {}}, "notes": ["with one cell, the barrier is that of the arrangement found, and another search could give a different one", "this face is nonpolar, but the ordered crystal's two sides differ, so the barrier is one side's, and is rough, as the potential's slope in the semiconductor's middle is followed in a straight line to the face", "every interface is clean and at 0 K; the search lets the outer 3 to 4 Å of each crystal mix, which for a reactive metal can take up most or all of the contact, as that may be only 11 Å thick", "the search is short and can miss the lowest arrangement, and the barriers have no image lowering or band bending", "the k-mesh is shifted to leave out the zone's centre, so states at a band's very edge aren't sampled; a negative barrier means that the Fermi level lies in the band, and its size is rough", "VASP supplied the band edges' small steps from the k-mesh to the true extrema, and the spin–orbit shift", "the two mixed elements' chemical potentials differ as the energies of formation of AlN and GaN do, or as nearly as the contact allows", "in choosing the cells, any more or less N than a stoichiometric face has was priced at whichever end of the semiconductor's range of chemical potentials favours it least", "AlGaN₂ is an ordered crystal, which stands for the alloy with equal parts"], "electron_barrier_eV": 2.09, "hole_barrier_eV": 2.09, "hse06_band_gap_eV": 4.18, "interface_energy_J_per_m2": 1.55, "interface_energy_with_no_reservoir_J_per_m2": 1.6, "values_are": "means over the cells", "cells_without_a_result": 0, "barrier_standard_error_eV": 0.27, "barrier_standard_error_is": "from the 0.27 eV by which such a contact's cells usually scatter", "chemical_potentials_against_the_elements_eV": {"Al": -2.6, "Ga": -0.65, "N": -0.65, "Pt": -0.42, "Pb": -0.1}, "cells": [{"contact_face": "(110)", "contact_strains_percent": [6.9, 3.5], "area_angstrom2": 64.1, "formula": "Al36Ga36N72Pb28Pt8", "electron_barrier_eV": 2.09, "hole_barrier_eV": 2.09, "interface_energy_J_per_m2": 1.55, "rough_electron_barrier_at_the_opposite_face_eV": 1.87, "k_mesh": [4, 4, 1], "largest_force_eV_per_angstrom": 0.094, "relaxation_settled": true, "thickest_mixed_layer_angstrom": 0.0, "contact_atoms": 36, "contact_atoms_over_3.6_angstrom_from_the_semiconductors": 24, "structure_from_the_learned_potential": {"lattice_angstrom": [[6.291, 0.0, 0.0], [0.0, 10.195, 0.0], [1.584, 2.551, 41.062]], "species": ["Pb", "Pb", "Pb", "Pb", "Pb", "Pb", "Pt", "Pt", "Pb", "Pb", "Al", "Al", "N", "Al", "Al", "N", "N", "N", "N", "N", "Ga", "Ga", "Ga", "Ga", "N", "N", "Al", "Al", "N", "N", "N", "N", "Al", "Al", "N", "N", "N", "N", "Ga", "Ga", "Ga", "Ga", "Al", "N", "Al", "N", "Al", "N", "Al", "N", "Ga", "N", "Ga", "N", "Ga", "N", "Ga", "N", "Al", "N", "Al", "N", "Al", "N", "Al", "N", "Ga", "N", "Ga", "N", "Ga", "N", "Ga", "N", "Al", "N", "Al", "N", "Al", "N", "Al", "N", "Ga", "N", "Ga", "N", "Ga", "N", "Ga", "N", "Al", "N", "Al", "N", "Al", "N", "Al", "N", "Ga", "N", "Ga", "N", "Ga", "N", "Ga", "N", "Al", "N", "Al", "N", "Al", "N", "Al", "N", "Ga", "N", "Ga", "N", "Ga", "N", "Ga", "N", "Al", "Al", "Al", "Al", "N", "N", "N", "N", "N", "N", "Ga", "Ga", "N", "N", "Ga", "Ga", "Al", "Al", "N", "N", "Al", "Al", "N", "N", "N", "N", "N", "N", "Ga", "Ga", "Ga", "Ga", "Pb", "Pb", "Pb", "Pb", "Pt", "Pt", "Pb", "Pb", "Pb", "Pb", "Pb", "Pb", "Pt", "Pt", "Pb", "Pb", "Pb", "Pb", "Pb", "Pb", "Pb", "Pb", "Pt", "Pt", "Pb", "Pb"], "cartesian_positions_angstrom": [[6.238, 5.618, -16.072], [3.183, 0.507, -16.07], [6.252, 9.848, -16.006], [3.173, 4.762, -16.002], [0.059, 2.757, -13.648], [3.104, 7.854, -13.645], [1.594, 5.343, -13.585], [1.554, 0.244, -13.584], [6.264, 7.747, -13.51], [3.192, 2.647, -13.513], [3.048, 5.084, -11.323], [0.096, 10.182, -11.322], [0.006, 3.209, -11.34], [0.094, 5.069, -11.316], [3.05, 10.166, -11.315], [3.139, 8.306, -11.338], [-0.001, 8.32, -11.285], [3.146, 3.222, -11.288], [4.718, 5.677, -10.567], [4.717, 0.58, -10.566], [4.73, 2.54, -10.468], [4.707, 7.637, -10.467], [1.568, 2.549, -10.427], [1.578, 7.646, -10.426], [1.57, 5.704, -10.344], [1.575, 0.607, -10.344], [4.718, 5.096, -8.655], [4.718, 10.194, -8.655], [4.722, 3.202, -8.648], [4.713, 8.3, -8.647], [1.57, 3.21, -8.609], [1.574, 8.308, -8.608], [1.574, 10.194, -8.558], [1.572, 5.096, -8.558], [6.272, 0.58, -7.722], [3.164, 0.582, -7.722], [6.271, 5.679, -7.722], [3.164, 5.677, -7.722], [6.282, 7.645, -7.717], [3.153, 2.547, -7.717], [6.284, 2.546, -7.712], [3.152, 7.643, -7.711], [3.153, 0.009, -5.894], [3.146, 8.31, -5.904], [3.153, 5.105, -5.893], [3.147, 3.211, -5.906], [-0.006, 0.007, -5.893], [-0.002, 8.309, -5.906], [-0.006, 5.106, -5.894], [-0.002, 3.212, -5.904], [1.573, 7.647, -4.994], [1.573, 5.681, -4.994], [1.573, 2.55, -4.994], [1.573, 0.584, -4.994], [4.718, 7.647, -4.994], [4.718, 5.681, -4.994], [4.718, 2.55, -4.994], [4.718, 0.584, -4.994], [4.718, 0.012, -3.178], [4.718, 8.314, -3.178], [4.718, 5.109, -3.178], [4.718, 3.217, -3.178], [1.573, 0.012, -3.178], [1.573, 8.314, -3.178], [1.573, 5.109, -3.178], [1.573, 3.217, -3.178], [3.145, 7.647, -2.27], [3.145, 5.681, -2.27], [3.145, 2.55, -2.27], [3.145, 0.584, -2.27], [0.0, 7.647, -2.27], [0.0, 5.681, -2.27], [0.0, 2.55, -2.27], [0.0, 0.584, -2.27], [0.0, 0.012, -0.454], [0.0, 8.314, -0.454], [0.0, 5.109, -0.454], [0.0, 3.217, -0.454], [3.145, 0.012, -0.454], [3.145, 8.314, -0.454], [3.145, 5.109, -0.454], [3.145, 3.217, -0.454], [4.718, 7.647, 0.454], [4.718, 5.681, 0.454], [4.718, 2.55, 0.454], [4.718, 0.584, 0.454], [1.573, 7.647, 0.454], [1.573, 5.681, 0.454], [1.573, 2.55, 0.454], [1.573, 0.584, 0.454], [1.573, 0.012, 2.27], [1.573, 8.314, 2.27], [1.573, 5.109, 2.27], [1.573, 3.217, 2.27], [4.718, 0.012, 2.27], [4.718, 8.314, 2.27], [4.718, 5.109, 2.27], [4.718, 3.217, 2.27], [0.0, 7.647, 3.178], [0.0, 5.681, 3.178], [0.0, 2.55, 3.178], [0.0, 0.584, 3.178], [3.145, 7.647, 3.178], [3.145, 5.681, 3.178], [3.145, 2.55, 3.178], [3.145, 0.584, 3.178], [3.145, 0.012, 4.994], [3.145, 8.314, 4.994], [3.145, 5.109, 4.994], [3.145, 3.217, 4.994], [0.0, 0.012, 4.994], [0.0, 8.314, 4.994], [0.0, 5.109, 4.994], [0.0, 3.217, 4.994], [1.567, 7.651, 5.902], [1.57, 5.687, 5.894], [1.567, 2.552, 5.901], [1.57, 0.589, 5.896], [4.724, 7.649, 5.901], [4.72, 5.686, 5.896], [4.725, 2.553, 5.902], [4.719, 0.589, 5.894], [1.568, 5.115, 7.7], [4.724, 10.213, 7.7], [1.566, 10.214, 7.704], [4.726, 5.116, 7.705], [1.554, 3.219, 7.731], [1.553, 8.318, 7.731], [4.739, 3.22, 7.732], [4.738, 8.316, 7.731], [3.147, 0.598, 8.578], [3.144, 5.696, 8.578], [3.147, 2.552, 8.582], [3.146, 7.65, 8.582], [0.005, 5.683, 8.617], [6.286, 0.585, 8.618], [6.29, 7.648, 8.678], [0.002, 2.55, 8.678], [3.149, 10.225, 10.383], [3.142, 5.127, 10.383], [3.143, 8.35, 10.38], [3.148, 3.252, 10.38], [6.282, 10.214, 10.43], [0.011, 5.117, 10.429], [0.003, 3.222, 10.588], [6.29, 8.32, 10.588], [1.575, 0.633, 11.206], [4.716, 5.731, 11.204], [4.709, 0.618, 11.252], [1.582, 5.716, 11.253], [1.658, 7.638, 11.374], [4.634, 2.542, 11.375], [4.63, 7.656, 11.391], [1.662, 2.558, 11.392], [4.753, 5.191, 13.443], [1.551, 0.096, 13.449], [4.687, 0.177, 13.568], [1.616, 5.279, 13.573], [3.127, 2.76, 13.621], [3.171, 7.852, 13.621], [4.764, 7.273, 15.996], [1.524, 2.179, 15.993], [1.532, 8.166, 16.038], [4.754, 3.074, 16.044], [1.554, 5.147, 17.684], [4.736, 0.05, 17.683], [3.145, 7.678, 18.303], [3.141, 2.569, 18.305], [4.667, 5.145, 18.834], [1.62, 0.048, 18.839], [1.498, 3.294, 20.52], [1.482, 7.006, 20.521], [4.812, 1.913, 20.519], [4.792, 8.385, 20.522], [1.627, 0.052, 22.214], [4.673, 5.149, 22.214], [3.146, 2.582, 22.73], [3.149, 7.664, 22.734], [4.741, 0.056, 23.36], [1.553, 5.154, 23.379]]}, "structure_relaxed_in_r2scan": {"lattice_angstrom": [[6.291, 0.0, 0.0], [0.0, 10.195, 0.0], [1.589, 2.592, 40.817]], "species": ["Pb", "Pb", "Pb", "Pb", "Pb", "Pb", "Pt", "Pt", "Pb", "Pb", "Al", "Al", "N", "Al", "Al", "N", "N", "N", "N", "N", "Ga", "Ga", "Ga", "Ga", "N", "N", "Al", "Al", "N", "N", "N", "N", "Al", "Al", "N", "N", "N", "N", "Ga", "Ga", "Ga", "Ga", "Al", "N", "Al", "N", "Al", "N", "Al", "N", "Ga", "N", "Ga", "N", "Ga", "N", "Ga", "N", "Al", "N", "Al", "N", "Al", "N", "Al", "N", "Ga", "N", "Ga", "N", "Ga", "N", "Ga", "N", "Al", "N", "Al", "N", "Al", "N", "Al", "N", "Ga", "N", "Ga", "N", "Ga", "N", "Ga", "N", "Al", "N", "Al", "N", "Al", "N", "Al", "N", "Ga", "N", "Ga", "N", "Ga", "N", "Ga", "N", "Al", "N", "Al", "N", "Al", "N", "Al", "N", "Ga", "N", "Ga", "N", "Ga", "N", "Ga", "N", "Al", "Al", "Al", "Al", "N", "N", "N", "N", "N", "N", "Ga", "Ga", "N", "N", "Ga", "Ga", "Al", "Al", "N", "N", "Al", "Al", "N", "N", "N", "N", "N", "N", "Ga", "Ga", "Ga", "Ga", "Pb", "Pb", "Pb", "Pb", "Pt", "Pt", "Pb", "Pb", "Pb", "Pb", "Pb", "Pb", "Pt", "Pt", "Pb", "Pb", "Pb", "Pb", "Pb", "Pb", "Pb", "Pb", "Pt", "Pt", "Pb", "Pb"], "cartesian_positions_angstrom": [[6.174, 5.772, -16.091], [3.233, 0.669, -16.096], [6.263, 9.564, -15.994], [3.147, 4.462, -15.991], [0.084, 2.78, -13.685], [3.079, 7.877, -13.682], [1.614, 5.332, -13.572], [1.534, 0.23, -13.572], [6.243, 7.707, -13.467], [3.213, 2.598, -13.467], [3.049, 5.101, -11.342], [0.097, 10.199, -11.34], [0.005, 3.214, -11.338], [0.1, 5.066, -11.327], [3.046, 10.163, -11.327], [3.142, 8.311, -11.337], [0.005, 8.343, -11.262], [3.141, 3.245, -11.264], [4.724, 5.686, -10.569], [4.713, 0.588, -10.569], [4.73, 2.554, -10.471], [4.707, 7.651, -10.47], [1.563, 2.559, -10.429], [1.584, 7.656, -10.428], [1.571, 5.713, -10.345], [1.575, 0.616, -10.345], [4.719, 5.101, -8.666], [4.717, 10.199, -8.666], [4.724, 3.208, -8.64], [4.713, 8.305, -8.639], [1.568, 3.215, -8.602], [1.578, 8.312, -8.602], [1.573, 10.198, -8.568], [1.573, 5.101, -8.568], [6.271, 0.584, -7.721], [3.165, 0.586, -7.721], [6.272, 5.683, -7.721], [3.166, 5.681, -7.721], [6.284, 7.647, -7.721], [3.152, 2.55, -7.721], [6.285, 2.548, -7.713], [3.152, 7.645, -7.712], [3.153, 0.009, -5.899], [3.147, 8.31, -5.901], [3.153, 5.105, -5.898], [3.147, 3.211, -5.905], [-0.007, 0.007, -5.898], [-0.002, 8.308, -5.905], [-0.007, 5.107, -5.899], [-0.002, 3.212, -5.901], [1.573, 7.647, -4.994], [1.573, 5.681, -4.994], [1.573, 2.55, -4.994], [1.573, 0.584, -4.994], [4.718, 7.647, -4.994], [4.718, 5.681, -4.994], [4.718, 2.55, -4.994], [4.718, 0.584, -4.994], [4.718, 0.012, -3.178], [4.718, 8.314, -3.178], [4.718, 5.109, -3.178], [4.718, 3.217, -3.178], [1.573, 0.012, -3.178], [1.573, 8.314, -3.178], [1.573, 5.109, -3.178], [1.573, 3.217, -3.178], [3.145, 7.647, -2.27], [3.145, 5.681, -2.27], [3.145, 2.55, -2.27], [3.145, 0.584, -2.27], [0.0, 7.647, -2.27], [0.0, 5.681, -2.27], [0.0, 2.55, -2.27], [0.0, 0.584, -2.27], [0.0, 0.012, -0.454], [0.0, 8.314, -0.454], [0.0, 5.109, -0.454], [0.0, 3.217, -0.454], [3.145, 0.012, -0.454], [3.145, 8.314, -0.454], [3.145, 5.109, -0.454], [3.145, 3.217, -0.454], [4.718, 7.647, 0.454], [4.718, 5.681, 0.454], [4.718, 2.55, 0.454], [4.718, 0.584, 0.454], [1.573, 7.647, 0.454], [1.573, 5.681, 0.454], [1.573, 2.55, 0.454], [1.573, 0.584, 0.454], [1.573, 0.012, 2.27], [1.573, 8.314, 2.27], [1.573, 5.109, 2.27], [1.573, 3.217, 2.27], [4.718, 0.012, 2.27], [4.718, 8.314, 2.27], [4.718, 5.109, 2.27], [4.718, 3.217, 2.27], [0.0, 7.647, 3.178], [0.0, 5.681, 3.178], [0.0, 2.55, 3.178], [0.0, 0.584, 3.178], [3.145, 7.647, 3.178], [3.145, 5.681, 3.178], [3.145, 2.55, 3.178], [3.145, 0.584, 3.178], [3.145, 0.012, 4.994], [3.145, 8.314, 4.994], [3.145, 5.109, 4.994], [3.145, 3.217, 4.994], [0.0, 0.012, 4.994], [0.0, 8.314, 4.994], [0.0, 5.109, 4.994], [0.0, 3.217, 4.994], [1.566, 7.652, 5.909], [1.571, 5.689, 5.894], [1.565, 2.553, 5.908], [1.57, 0.591, 5.897], [4.725, 7.65, 5.908], [4.72, 5.688, 5.897], [4.725, 2.554, 5.909], [4.72, 0.592, 5.894], [1.567, 5.119, 7.705], [4.724, 10.216, 7.705], [1.566, 10.218, 7.712], [4.725, 5.12, 7.712], [1.55, 3.222, 7.738], [1.55, 8.321, 7.738], [4.741, 3.224, 7.738], [4.742, 8.319, 7.738], [3.15, 0.604, 8.577], [3.142, 5.702, 8.577], [3.145, 2.554, 8.594], [3.146, 7.652, 8.594], [0.006, 5.693, 8.619], [6.286, 0.595, 8.619], [6.292, 7.653, 8.699], [-0.0, 2.556, 8.699], [3.154, 10.237, 10.392], [3.137, 5.14, 10.392], [3.143, 8.362, 10.384], [3.149, 3.264, 10.384], [6.28, 10.232, 10.443], [0.012, 5.134, 10.443], [-0.004, 3.239, 10.609], [6.296, 8.336, 10.609], [1.58, 0.662, 11.186], [4.711, 5.76, 11.186], [4.709, 0.63, 11.256], [1.583, 5.727, 11.257], [1.666, 7.636, 11.394], [4.626, 2.539, 11.395], [4.629, 7.676, 11.413], [1.662, 2.578, 11.412], [4.781, 5.146, 13.412], [1.515, 0.052, 13.413], [4.651, 0.203, 13.628], [1.645, 5.302, 13.63], [3.115, 2.752, 13.61], [3.176, 7.85, 13.61], [4.734, 7.01, 15.979], [1.55, 1.917, 15.979], [1.498, 8.34, 16.075], [4.787, 3.246, 16.077], [1.578, 5.092, 17.457], [4.711, -0.006, 17.456], [3.129, 7.642, 18.274], [3.16, 2.537, 18.274], [4.622, 5.132, 18.833], [1.666, 0.033, 18.835], [1.53, 3.527, 20.418], [1.433, 6.816, 20.41], [4.861, 1.717, 20.41], [4.762, 8.622, 20.42], [1.683, 0.046, 21.995], [4.612, 5.145, 21.994], [3.181, 2.553, 22.549], [3.112, 7.647, 22.555], [4.734, 0.013, 23.372], [1.557, 5.115, 23.375]]}}], "notes_on_the_results": {"notes": ["the search could add or remove atoms at the chemical potentials given, as if from a reservoir, and the interface energy includes what that gained; had the two crystals been their only source, with pure elements left over or the alloy's proportions shifted, the same cells would give 1.60 J/m², or less if those elements reacted in turn"]}, "run_times": ["structure search with the learned potential PET-MAD (180 atoms): 534 s on 16 vCPUs (Intel Xeon).", "r²SCAN relaxation in our DFT code (180 atoms): 185 s on 16 vCPUs (Intel Xeon).", "r²SCAN single point in our DFT code (180 atoms): 1,292 s on 16 vCPUs (Intel Xeon)."]}